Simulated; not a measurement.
{"formula": "TlZnCrF6", "space_group": "P312", "property": "refractive index and optical absorption", "method": {"name": "r²SCAN+U by independent particles, moved to HSE06's gap, without excitons, local fields, phonons or spin–orbit coupling", "program": "dft", "known_error": "We have no test on magnets, and in our tests on 54 other crystals with direct gaps over 1.2 eV, it missed the refractive index measured below the gap by 3% on average."}, "notes": ["In a magnet one shift for all transitions is crude, and those within an ion's own shell, which colour many such crystals, are missing. If p, d or f levels of Tl form a band edge, spin–orbit coupling mixes them, which can brighten a weak or forbidden transition, though not one that parity forbids.", "The onsets share the error of HSE06's gap. In our tests on 44 magnetic insulators of 3d metals, HSE06 missed the measured gap, mostly an edge of absorption, by 0.7 eV on average, and was usually too wide.", "Coordinates of k are in the reciprocal axes of the conventional cell.", "The remaining notes are on the crystal's structure and ground state.", "In our tests on five chlorides and bromides, the gap in r²SCAN with a U was up to 1.5 eV too narrow. We have tested no fluoride, whose gap may be several eV too narrow.", "r²SCAN+U can choose the wrong magnetic order, or give one to a crystal that really has none."], "caution": "The crystal's structure or ground state is in some doubt; see the notes after the results.", "values": {"refractive_index_at_long_wavelengths": 1.57, "electronic_permittivity": 2.46, "refractive_index_at_589_nm": 1.59, "refractive_index_at_589_nm_by_polarisation": {"across c": 1.59, "along c": 1.58}, "birefringence_at_long_wavelengths": 0.007, "birefringence_at_589_nm": 0.007, "abbe_number": 48, "onset_of_direct_absorption_at_1_per_μm_eV": 5.41, "onset_above_band_gap_eV": 0.29, "onset_of_direct_absorption_at_10_per_μm_eV": 6.67, "direct_absorption_at_589_nm_per_μm": 0, "efficiency_of_an_ideal_solar_cell_0.5_μm_thick_by_direct_absorption_percent": 0.0}, "structure": {"cell": {"a": 5.283, "c": 6.056}, "sites": [["Tl", "1a", 0, 0, 0], ["Zn", "1d", "1/3", "2/3", 0.5], ["Cr", "1f", "2/3", "1/3", 0.5], ["F", "6l", 0.3824, 0.0167, 0.3232]], "relaxed_in": "r²SCAN+U (U = 1 eV on Cr)", "starting_structure": "a calculated one from the Alexandria database"}, "ground_state": {"method": "r²SCAN+U", "program": "dft", "energy_above_hull_meV_per_atom": 20, "magnetic_order": "ferromagnetic", "kind_of_order_is_decided_in_this_method": false}, "notes_on_the_results": {"notes": ["Every transition is moved up by 1.49 eV, which makes the least direct gap 5.36 eV, as in HSE06. The band gap in HSE06 is 5.12 eV, and without phonons nothing is absorbed between the two.", "The transition across r²SCAN+U's least direct gap, at a point near k = (0.66, −0.33, 0.46), is weak: its Kane energy 2|p|²/m is 0.09 eV, as a mean over polarisations (0.14 across c and 0.00 along c). The first transition at that point whose mean Kane energy is 1 eV or more lies 2.11 eV higher.", "The polarisations' onsets lie close together: their spread, from where one reaches 1 per μm to where all do, is 0.04 eV.", "Up to 12 eV, the mean ε₂, smoothed by 0.1 eV, has peaks of 0.20 at 5.6 eV, 2.5 at 8.2 eV and 4.0 at 9.2 eV.", "The remaining notes are on the crystal's structure and ground state.", "The magnetic order is undecided, since the lowest states are too close to rank with confidence.", "The gap depends on the order: in r²SCAN+U and on the same k-points, another state, with opposed spins and no net moment, has a gap that is 0.27 eV wider."]}, "run_times": {"this_property": ["HSE06 single point with band energies (9 atoms, 48 k-points, bands at 5 k-points, spin-polarised): 59 s on 16 vCPUs (Intel Xeon).", "r²SCAN+U single point with independent-particle optics (9 atoms, 288 k-points, 78 bands, k·p interpolation between the k-points, spin-polarised): 1.8 min on 4 vCPUs (Intel Xeon).", "r²SCAN+U single point with independent-particle optics (9 atoms, 288 k-points, 1 k-point for the optics, 23 empty bands, spin-polarised): 79 s on 4 vCPUs (Intel Xeon).", "Together these used 28 vCPU-minutes."]}}